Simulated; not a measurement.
{"formula": "RbMnAs2O7", "space_group": "P-1", "property": "relaxed structure and formation energy", "method": {"name": "r²SCAN+U (U = 1.7 eV on Mn)", "program": "dft", "known_error": "On oxides and halides with a U in our tests, it missed measured formation enthalpies by 0.03 eV per atom and volumes by 1% on average. Its competing phases and elements may have used any of our builds. Put on one zero, their energies agreed within 0.13 meV per atom in nine of ten, but about one magnetic run in fifty ended in another state."}, "notes": ["A learned potential took the relaxation's first steps, and DFT finished it. No distortion of lower symmetry was looked for, except any that an order of spins or orbitals brings, so the crystal may be unstable against one.", "The hull is built from a list of measured and predicted phases of these elements, in the same method. Most of those were relaxed by a learned potential and then loosely by DFT, which in a few left the potential's cell as it was.", "The energies of the metals with a U, and of O₂, F₂ and Cl₂, each have a shift that is fitted to measured formation enthalpies.", "A label such as Rb1 counts that element's sites, in the structure's order.", "The formation energy is relative to bcc Rb, Mn's fitted energy, black As (not its usual form) and O₂'s fitted energy.", "Our list of phases has no other structure of this formula, so none was compared.", "In our tests on oxides, the gap in r²SCAN with a U missed measured ones by 0.5 eV on average, and was about as often too wide as too narrow.", "r²SCAN+U can choose the wrong magnetic order, or give one to a crystal that really has none."], "caution": "Some of these results are doubtful; see the notes after them.", "values": {"formation_energy_eV_per_atom": -1.739, "energy_above_hull_meV_per_atom": 0, "band_gap_eV": 1.5, "gap_is_direct": false, "least_direct_gap_eV": 1.73, "density_g_per_cm3": 4.08, "volume_Å3_per_atom": 14.87, "magnetic_order": "antiferromagnetic", "kind_of_order_is_decided_in_this_method": true, "net_moment_μB_per_formula_unit": 0.0, "dimensions_of_bonding": 3, "is_polar": false, "nearest_neighbours_Å": {"As–O": 1.64, "Mn–O": 1.92, "Rb–O": 2.87}, "neighbours": {"Rb1": "10 O at 2.89 to 3.33 Å", "Rb2": "8 O at 2.87 to 3.31 Å [4 more O at 3.89 to 3.90 Å]", "Mn": "6 O (4 at 1.92 to 1.94 and 2 at 2.21 Å) [MnO₆ octahedron, uneven bonds, angles 84 to 94°]", "As1 and As2": "4 O at 1.64 to 1.78 Å [AsO₄ tetrahedron, angles 102 to 119°]", "O1": "1 As at 1.68 Å, 1 Mn at 1.94 Å (As–O–Mn 133°) and 2 Rb at 2.90 and 3.33 Å", "O2": "2 As at 1.77 and 1.78 Å (118° apart) and 1 Rb at 3.31 Å", "O3 and O7": "1 As at 1.64 to 1.65 Å, 1 Mn at 2.21 Å (As–O–Mn 139 to 146°) and 1 Rb at 2.87 to 2.89 Å", "O4": "1 As at 1.69 Å, 1 Mn at 1.93 Å (As–O–Mn 129°) and 2 Rb at 3.10 and 3.25 Å", "O5 and O6": "1 As at 1.67 to 1.70 Å, 1 Mn at 1.92 to 1.94 Å (As–O–Mn 128 to 142°) and 1 Rb at 2.97 Å"}, "shortest_distances_of_other_pairs_Å": {"Rb–As": 3.6, "Rb–Mn": 3.84}, "lowest_mixture_of_other_formulas": [{"formula": "MnAs2O6", "space_group": "P-31m", "share_of_atoms": 0.372, "formation_energy_eV_per_atom": -1.639, "structure_is_from": "the Materials Project"}, {"formula": "RbAsO3", "space_group": "P2_1/c", "share_of_atoms": 0.372, "formation_energy_eV_per_atom": -1.754, "structure_is_from": "Alexandria"}, {"formula": "RbMn6O12", "space_group": "P-1", "share_of_atoms": 0.157, "formation_energy_eV_per_atom": -1.944, "structure_is_from": "the Materials Project"}, {"formula": "RbAs3O8", "space_group": "C2/c", "share_of_atoms": 0.099, "formation_energy_eV_per_atom": -1.534, "structure_is_by_analogy": true}], "energy_above_that_mixture_meV_per_atom": -20}, "structure": {"cell": {"a": 6.286, "b": 6.361, "c": 8.724, "alpha": 96.4, "beta": 102.11, "gamma": 103.28}, "sites": [["Rb", "1a", 0, 0, 0], ["Rb", "1b", 0, 0, 0.5], ["Mn", "2i", 0.3825, 0.6883, 0.2281], ["As", "2i", 0.1695, 0.4739, 0.8079], ["As", "2i", 0.4883, 0.2421, 0.3341], ["O", "2i", 0.0934, 0.6843, 0.2737], ["O", "2i", 0.2272, 0.6277, 0.6558], ["O", "2i", 0.2142, 0.6463, 0.973], ["O", "2i", 0.3218, 0.2864, 0.81], ["O", "2i", 0.3288, 0.3778, 0.2226], ["O", "2i", 0.4297, 0.9976, 0.2188], ["O", "2i", 0.4522, 0.2397, 0.5155]], "relaxed_in": "r²SCAN+U (U = 1.7 eV on Mn)", "before_relaxation": {"source": "a guess, made by putting other elements into another crystal's structure, and relaxing or resizing it with learned potentials", "space_group": "P-1", "cell": {"a": 6.325, "b": 6.404, "c": 8.825, "alpha": 96.39, "beta": 102.35, "gamma": 103.04}, "sites": [["Rb", "1a", 0, 0, 0], ["Rb", "1b", 0, 0, 0.5], ["Mn", "2i", 0.3788, 0.6834, 0.2307], ["As", "2i", 0.1757, 0.4765, 0.8099], ["As", "2i", 0.4897, 0.2389, 0.3347], ["O", "2i", 0.088, 0.6788, 0.2691], ["O", "2i", 0.2278, 0.6401, 0.6639], ["O", "2i", 0.2277, 0.6435, 0.9777], ["O", "2i", 0.3255, 0.2869, 0.8033], ["O", "2i", 0.3294, 0.3753, 0.225], ["O", "2i", 0.4206, 0.9905, 0.2241], ["O", "2i", 0.4638, 0.2474, 0.5182]]}}, "notes_on_the_results": {"notes": ["Through its 6 O, Mn shares corners with 6 As. Through its 4 O, each As shares corners with 3 Mn and 1 As (As–O–As 118°). That count leaves out Rb.", "The relaxed crystal is itself among the listed phases, one built by analogy with a form of RbAlAs₂O₇.", "Occupations of the d shells' natural orbitals, out of 1 for each spin, with U = 1.7 eV on Mn: Mn, majority 0.99 × 3, 0.98, 0.42 and minority 0.23, 0.13, 0.08, 0.06 × 2.", "The electrons with a U may settle in several states, and this is the lowest that a search found in this cell.", "The band gap is indirect, from the zone-boundary point k = (0.5, −0.5, 0) to the zone-boundary point k = (0, 0, 0.5). The least direct gap lies at Γ. Here k is in the reciprocal axes of the conventional cell."]}, "run_times": {"relaxation_and_ground_state": ["The learned potential PET-OMat, first guess at the structure, which DFT may not use (22 atoms): 13 s on 4 vCPUs (AMD EPYC).", "r²SCAN+U single point, 26 runs (spin-polarised): from 6 s (22 atoms, 30 k-points, light settings) to 34 s (22 atoms, 120 k-points) on 16 vCPUs, summing to 5.1 min.", "r²SCAN+U single point, 2 runs (22 atoms, 18 k-points, spin-polarised, light settings): 30 to 48 s each on 4 vCPUs (Intel Xeon).", "r²SCAN+U search for the lowest filling of the orbitals, 2 runs (22 atoms, 12 k-points, spin-polarised, light settings): 48 to 87 s each on 4 vCPUs (Intel Xeon).", "r²SCAN+U relaxation (22 atoms, 30 k-points, spin-polarised, 7 steps): 15 s on 16 vCPUs (AMD EPYC).", "r²SCAN+U single point with band energies, 3 runs (22 atoms, 120 k-points, spin-polarised): from 36 s (bands at 36 k-points) to 56 s (bands at 144 k-points) on 16 vCPUs (AMD EPYC), summing to 2.2 min.", "Together these used 2.3 vCPU-hours."]}}